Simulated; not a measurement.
{"formula": "Ga2SbAs", "space_group": "P-4m2", "property": "shifts of the vibrations at Γ with pressure", "method": {"name": "harmonic modes at Γ, from force constants by displacements in r²SCAN+rVV10, in cells with 1% less and more volume, with the shape and atoms relaxed", "program": "The DFT code, with our own scripts for the modes and their slopes", "known_error": "In our tests on 14 insulators without moments, half of 62 measured slopes, all under 10 cm⁻¹ per GPa, were met within 0.4, and nine in ten within 1.1."}, "notes": ["A Grüneisen parameter is −d ln ν/d ln V, and a slope is that times the frequency over the bulk modulus, both at zero pressure and 0 K.", "In our tests, two codes' Grüneisen parameters differed by up to 0.15 for lines above 170 cm⁻¹, and mostly by up to 0.4 for those from 90 to 150, and none under 90 was compared. For a line near 90 cm⁻¹ that pressure softens fast, they were −5.9 and −4.4.", "Polar modes are taken at their transverse frequencies.", "The values leave out spin–orbit coupling.", "The remaining notes are on the crystal's structure and ground state.", "The ground state's two gaps alone don't show whether spin–orbit coupling has inverted the bands.", "With spin–orbit coupling a gap in r²SCAN+rVV10 is usually too narrow, unless the bands are inverted, so it needn't be nearer the real one than the gap without."], "caution": "The crystal's structure or ground state is in some doubt; see the notes after the results.", "structure": {"cell": {"a": 4.157, "c": 5.88}, "sites": [["Ga", "2g", 0, 0.5, 0.2672], ["Sb", "1a", 0, 0, 0], ["As", "1c", 0.5, 0.5, 0.5]], "relaxed_in": "r²SCAN+rVV10", "starting_structure": "an ordered model of a disordered alloy, made by putting other elements into a structure from the Materials Project or the Crystallography Open Database and relaxing it with the learned potential PET-OMat"}, "values": {"highest_mode_slope_cm-1_per_GPa": 4.6, "highest_mode_gruneisen_parameter": 1.17, "least_gruneisen_parameter_of_modes_from_50_cm-1": -1.5, "modes": [{"frequency_cm-1": 66, "symmetry": "E", "allowed_in": "Raman and infrared", "gruneisen_parameter": -1.5, "slope_cm-1_per_GPa": -1.5, "kinetic_energy_and_motion": "Ga 50%, Sb 26%, As 24%"}, {"frequency_cm-1": 188, "symmetry": "B2", "allowed_in": "Raman and infrared", "gruneisen_parameter": 1.27, "slope_cm-1_per_GPa": 3.7, "kinetic_energy_and_motion": "Sb 55%, As 40%"}, {"frequency_cm-1": 222, "symmetry": "A1", "allowed_in": "Raman", "gruneisen_parameter": 1.04, "slope_cm-1_per_GPa": 3.6, "kinetic_energy_and_motion": "Ga 100%"}, {"frequency_cm-1": 226, "symmetry": "E", "allowed_in": "Raman and infrared", "gruneisen_parameter": 1.6, "slope_cm-1_per_GPa": 5.7, "kinetic_energy_and_motion": "Ga 54%, Sb 29%, As 16%; stretches Ga–Sb"}, {"frequency_cm-1": 245, "symmetry": "E", "allowed_in": "Raman and infrared", "gruneisen_parameter": 1.34, "slope_cm-1_per_GPa": 5.1, "kinetic_energy_and_motion": "Ga 54%, As 37%; stretches Ga–As"}, {"frequency_cm-1": 248, "symmetry": "B2", "allowed_in": "Raman and infrared", "gruneisen_parameter": 1.17, "slope_cm-1_per_GPa": 4.6, "kinetic_energy_and_motion": "Ga 53%, As 37%; stretches Ga–As and Ga–Sb"}], "bulk_modulus_GPa": 64, "percent_change_of_axes_for_1_percent_of_volume": {"a": 0.34, "c": 0.32}}, "ground_state": {"method": "r²SCAN+rVV10", "program": "dft", "energy_above_hull_meV_per_atom": 35, "magnetic_order": "none"}, "notes_on_the_results": {"notes": ["A separate calculation of its harmonic spectrum, by frozen waves, found no imaginary mode at its own wavevectors.", "The remaining notes are on the crystal's structure and ground state.", "In r²SCAN+rVV10, a gap as narrow as this crystal's is often half the real one, or less."]}, "run_times": {"this_property": ["r²SCAN+rVV10 relaxation in a fixed cell, 5 runs (4 atoms, 392 k-points): from 8 s (1 step) to 12 s (3 steps) on 4 vCPUs (AMD EPYC), summing to 47 s.", "r²SCAN+rVV10 finite-difference Γ-point phonons with their ground state, 3 runs (4 atoms, 392 k-points): 24 to 32 s each on 16 vCPUs (AMD EPYC), summing to 81 s.", "Together these used 25 vCPU-minutes."]}}